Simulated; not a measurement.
{"material": "A free film of polar orthorhombic (Pca2₁) HfO2 with (001) faces, 4 layers of cations thick, at its crystal's own lattice, with 1 × (F⁻ added on the polarisation's positive face and O replaced by F on its negative one) in the cell", "series": ["A free film of polar orthorhombic (Pca2₁) HfO2 with (001) faces, at its crystal's own lattice, with 1 × (F⁻ added on the polarisation's positive face and O replaced by F on its negative one) in the cell. What changes is the thickness.", "A free film of polar orthorhombic (Pca2₁) HfO2 with (001) faces, 4 layers of cations thick, at its crystal's own lattice. What changes is what cancels the polarisation's bound charge.", "A free film of a compound in the phase polar orthorhombic (Pca2₁) with (001) faces, 4 layers of cations thick, at its crystal's own lattice, with 1 × (F⁻ added on the polarisation's positive face and O replaced by F on its negative one) in the cell. What changes is the compound."], "method": "Plane-wave PAW DFT in VASP 6.6.1, with static nuclei and a 600 eV cutoff, on a neutral periodic film of Hf8O15F2 with 14 Å of vacuum and a dipole correction. It was cut from the crystal's r²SCAN+rVV10 structure (indexed on a cell of 5.225, 5.015 and 5.038 Å at 90.0°, 90.0° and 90.0°), with a face of 5.015 × 5.225 Å at 90.0°. Energies are on a 2×2 k-mesh that is shifted off Γ. Levels are on a 2×2 one with Γ, which can miss a band's edge, and so are HSE06's energies, as differences from r²SCAN+rVV10's. One-shot HSE06 is HSE06's energy and levels on r²SCAN+rVV10's orbitals, without self-consistency. There is no vibrational energy, substrate or electrode. The learned potential PET-MAD, with an electrostatic term of ours, relaxed 768 arrangements of a face on 1 cut of the crystal, with the inside held, and then 12 whole films. It also relaxed 1 start made from the forms that like films take at another thickness or strain, in a smaller cell or in a like compound. With steps from PET-MAD, r²SCAN+rVV10 relaxed 1 structure. No larger cell was searched, and no other phase unless this film or a like one fell into it. Every atom was free, with no symmetry. The other functionals' values are single points on that structure and on its crystal's. By our own marks, a film keeps its phase if at most a twentieth of its middle layers' bonds break, as few are new, and as vectors they lie within 0.35 Å of the crystal's on average. A bond that moves by over 1.2 Å counts as broken.", "known_errors": ["We have no measured energy for this sort of ending.", "The crystals' ionisation energies in HSE06, one-shot or self-consistent, against 9 from photoemission on oxides and GaN: 7% off on average (our mark is 10%), and 3 are too large in size; the changes between them are 71% off (mark 50%), and 24 of 27 go the right way. This missed our marks.", "A search with twice the effort, from another seed, found a lower form, by over 0.02 J/m², in 3 of 34 films with an ending or moved ions that keep their phase. The largest gain was 0.09 J/m², or 8% of their mean surface energy.", "The records give the forms so found, but a film with no such start may have missed as much.", "In PBEsol, Quantum ESPRESSO's energies for each area differ from VASP's by 1.1% on average, in 82 of our bare films.", "On average over the 348 of our bare HfO2 films that had both, one-shot HSE06 differs from self-consistent HSE06 by 0.3% in the energy for each area, +0.05 eV (+0.6%) in the ionisation energy and +0.13 eV (+2.5%) in the gap.", "Another code, our DFT code, with its own PAW files, puts the polar, antipolar and tetragonal crystals' r²SCAN+rVV10 energies over the monoclinic's within 2.1 meV per cation of VASP's, and within 3.5%."], "doubts": ["Some of these results are doubtful; see the notes after them."], "thickness_at_the_crystal's_density_nm": 1.01, "r²SCAN+rVV10_phase": "Of the 42 bonds that its middle has as cut, it has broken 0, and it has made 0 new. As vectors they lie 0.17 Å from the crystal's. The coordination there is 6.8. So it keeps its phase.", "energies": {"about": "The film's energy over that of its crystal and the gases, for the area of its two faces, so it's their mean. The cell takes up 2 HF and gives off 1 H2O, as free molecules at 0 K.", "surface_energy_J_per_m2": {"r²SCAN+rVV10": 1.358, "r²SCAN": 1.139, "PBEsol": 1.098, "LDA": 1.235, "one-shot HSE06": 1.062, "HSE06": 1.058, "spread_as_percent_of_the_main_value": 22}, "the_compound's_usual_phase": "monoclinic (P2₁/c)", "the_film's_energy_over_that_phase's_crystal_and_the_gases_meV_per_cation": {"r²SCAN+rVV10": 600.1, "r²SCAN": 527.2, "PBEsol": 508.9, "LDA": 553.3, "one-shot HSE06": 506.1, "HSE06": 505.1}, "its_own_crystal's_part_of_that_meV_per_cation": {"r²SCAN+rVV10": 44.8, "r²SCAN": 61.7, "PBEsol": 60.0, "LDA": 48.6, "one-shot HSE06": 71.9, "HSE06": 72.4}, "energy_of_the_change_from_the_bare_film_eV": {"for": "each pair of charges", "r²SCAN+rVV10": -1.954, "r²SCAN": -1.617, "PBEsol": -1.738, "LDA": -2.554, "one-shot HSE06": -1.226, "HSE06": -1.226, "methods_agree_on_the_sign": "yes"}}, "r²SCAN+rVV10_stress": {"about": "The film's stress beyond its crystal's, as the mean of its two faces. It's positive where a face would shrink, and x is along the cell's first axis.", "surface_stress_N_per_m": {"xx": 1.69, "yy": -0.71, "xy": 2.55}}, "r²SCAN+rVV10_polarisation": {"the_crystal's_bound_charge_by_formal_charges": "0.91 e on each face of the cell (56 μC/cm²), positive on the bottom", "opposite_charge_of_the_moved_ions_e": 1, "cations'_mean_shift_against_the_anions_along_x_y_and_the_normal_A": {"in_the_crystal": [0.0, 0.0, -0.287], "in_the_film's_middle": [0.019, -0.008, -0.33]}, "about_that_shift": "The film's is the crystal's, plus the mean change in each middle cation's offset from the centre of the 8 anions that are its nearest in the unstrained crystal.", "that_shift_in_the_middle_along_the_crystal's_as_percent_of_it": 115}, "levels_eV": {"the_top's_vacuum_over_the_bottom's": {"r²SCAN+rVV10": 1.09, "r²SCAN": 1.09, "PBEsol": 1.02, "LDA": 1.02, "HSE06": 1.09}, "about_the_edges": "Against the vacuum beside each face. The film's own edges are its last filled and first empty levels, wherever in the film they lie. The crystal's edges are those of the bulk, placed by the mean potential at the middle layers' cations, so they leave out surface states and confinement.", "the_film's_own_edges": {"r²SCAN+rVV10": {"top": {"ionisation_energy": 7.42, "electron_affinity": 3.49}, "bottom": {"ionisation_energy": 6.34, "electron_affinity": 2.41}, "gap": 3.93}, "one-shot HSE06": {"top": {"ionisation_energy": 8.2, "electron_affinity": 3.09}, "bottom": {"ionisation_energy": 7.12, "electron_affinity": 2.01}, "gap": 5.11}, "HSE06": {"top": {"ionisation_energy": 8.19, "electron_affinity": 3.17}, "bottom": {"ionisation_energy": 7.1, "electron_affinity": 2.08}, "gap": 5.02}}, "the_crystal's_edges": {"r²SCAN+rVV10": {"top": {"ionisation_energy": 8.01, "electron_affinity": 3.01}, "bottom": {"ionisation_energy": 6.93, "electron_affinity": 1.92}, "gap": 5.01}, "one-shot HSE06": {"top": {"ionisation_energy": 8.77, "electron_affinity": 2.5}, "bottom": {"ionisation_energy": 7.69, "electron_affinity": 1.41}, "gap": 6.27}, "HSE06": {"top": {"ionisation_energy": 8.76, "electron_affinity": 2.58}, "bottom": {"ionisation_energy": 7.67, "electron_affinity": 1.49}, "gap": 6.18}}}, "r²SCAN+rVV10_structure": {"about": "Coordinations are Hoppe's effective ones, with their weighted bond lengths. An anion's charge is Bader's, with its hydrogens'. A face's anions are those down to 1.2 Å under its outer layer of cations.", "space_group_within_0.05_A": "P1", "its_cut_leaves_two_like_faces": false, "the_crystal": {"coordination": 6.8, "bond_A": 2.131, "bader_charge_e": 2.66, "anions": ["4 O on 3 cations at 2.10 Å, -1.32 e", "4 O on 4 cations at 2.17 Å, -1.34 e"]}, "layers_of_cations_from_the_top": {"coordination": [5.8, 6.6, 6.9, 5.4], "bond_A": [2.086, 2.132, 2.138, 2.058], "bader_charge_e": [2.64, 2.66, 2.66, 2.63]}, "spacings_between_them_A": [2.481, 2.516, 2.377], "their_changes_from_the_crystal's_percent": [-1.5, -0.1, -5.6], "each_face's_anions_and_any_foreign_ones_inside": {"top": ["1 F on 2 cations at 2.13 Å, -0.76 e", "1 O on 2 cations at 1.98 Å, -1.20 e", "2 O on 3 cations at 2.16 Å, -1.34 e"], "bottom": ["1 F on 2 cations at 2.24 Å, -0.78 e", "1 O on 2 cations at 2.00 Å, -1.28 e", "1 O on 3 cations at 2.16 Å, -1.25 e", "2 O on 4 cations at 2.17 Å, -1.34 e"]}, "cell_A": [[5.015, 0.0, 0.0], [0.0, 5.225, 0.0], [0.0, 0.0, 23.9]], "fractional_positions": {"F": "0.4726 0.2832 0.7079; 0.4392 0.2222 0.2921", "O": "0.5155 0.7849 0.7041; 0.9293 0.3763 0.6344; 0.0658 0.8726 0.6310; 0.4581 0.2445 0.6041; 0.5438 0.7488 0.5999; 0.0934 0.6262 0.5281; 0.9219 0.1291 0.5253; 0.4634 0.2653 0.5001; 0.5535 0.7661 0.4961; 0.0954 0.8900 0.4289; 0.9047 0.4050 0.4272; 0.4382 0.2545 0.3961; 0.5375 0.7486 0.3871; 0.8766 0.1041 0.3415; 0.0758 0.6350 0.3220", "Hf": "0.7075 0.0252 0.6558; 0.2981 0.5542 0.6554; 0.7500 0.4654 0.5533; 0.2676 0.9748 0.5503; 0.2767 0.5401 0.4485; 0.7297 0.0423 0.4445; 0.7507 0.4558 0.3472; 0.2371 0.9735 0.3469"}}, "notes_on_the_results": {"doubts": ["The bare film leaves this phase, so the energy of the change from it includes that, and is only rough. "]}, "run_times": ["a crystal's r²SCAN+rVV10 relaxation in VASP, with steps from PET-MAD, 6 runs (12 atoms): 264 to 519 s each on 8 vCPUs (AMD EPYC).", "a search of the faces with the learned potential PET-MAD, 5 runs (24 to 25 atoms): 152 to 551 s each on 16 vCPUs (AMD EPYC, Intel Xeon).", "a film's r²SCAN+rVV10 relaxation in VASP, with steps from PET-MAD, 7 runs (24 to 25 atoms): 166 to 2,122 s each on 16 vCPUs (AMD EPYC, Intel Xeon).", "relaxations with the learned potential PET-MAD, 3 runs (24 to 25 atoms): 31 to 48 s each on 8 vCPUs (AMD EPYC).", "a film's single points in VASP, in r²SCAN+rVV10, r²SCAN, PBEsol and the LDA, with Bader's charges by critic2, 2 runs (24 to 25 atoms): 243 to 350 s each on 16 vCPUs (AMD EPYC).", "a film's one-shot HSE06 single point in VASP, after one in r²SCAN+rVV10, 2 runs (24 to 25 atoms): 181 to 233 s each on 16 vCPUs (AMD EPYC).", "a film's HSE06 single point in VASP, after one in r²SCAN+rVV10, 2 runs (24 to 25 atoms): 1,152 to 1,216 s each on 16 vCPUs (AMD EPYC).", "a crystal's single points in VASP, in r²SCAN+rVV10, r²SCAN, PBEsol and the LDA, with Bader's charges by critic2, 2 runs (12 atoms): 144 to 257 s each on 8 vCPUs (AMD EPYC).", "a crystal's one-shot HSE06 single point in VASP, after one in r²SCAN+rVV10, 3 runs (12 atoms): 109 to 135 s each on 8 vCPUs (AMD EPYC).", "a crystal's HSE06 single point in VASP, after one in r²SCAN+rVV10 (12 atoms): 427 s on 16 vCPUs (AMD EPYC).", "a crystal's HSE06 single point in VASP, after one in r²SCAN+rVV10, 2 runs (12 atoms): 583 to 599 s each on 32 vCPUs (AMD EPYC).", "a crystal's r²SCAN+rVV10 relaxation in VASP, with steps from PET-MAD, 3 runs (12 to 24 atoms): 415 to 482 s each on 16 vCPUs (AMD EPYC).", "a crystal's single points in VASP, in r²SCAN+rVV10, r²SCAN, PBEsol and the LDA, with Bader's charges by critic2 (12 atoms): 176 s on 16 vCPUs (AMD EPYC).", "a molecule's r²SCAN+rVV10 relaxation in VASP, and its single points in the other functionals, 2 runs (2 to 3 atoms): 457 to 496 s each on 16 vCPUs (AMD EPYC)."]}